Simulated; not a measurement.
{"formula": "AlF3", "space_group": "Pm-3m", "property": "shifts of the vibrations at Γ with pressure", "method": {"name": "harmonic modes at Γ, from force constants by perturbation theory in r²SCAN, in cells with 2% less and more volume, with the shape and atoms relaxed", "program": "The DFT code, with our own scripts for the modes and their slopes", "known_error": "In our tests on 14 insulators without moments, half of 62 measured slopes, all under 10 cm⁻¹ per GPa, were met within 0.4, and nine in ten within 1.1."}, "notes": ["A Grüneisen parameter is −d ln ν/d ln V, and a slope is that times the frequency over the bulk modulus, both at zero pressure and 0 K.", "Polar modes are taken at their transverse frequencies.", "In our tests, two codes' Grüneisen parameters differed by up to 0.15 for lines above 170 cm⁻¹, and mostly by up to 0.4 for those from 90 to 150, and none under 90 was compared.", "The remaining notes are on the crystal's structure and ground state.", "A real form can lie above another if it is made at high pressure or temperature. DFT can also misrank two forms, as r²SCAN puts rutile above anatase, and hcp Co above bcc.", "The gap of a halide in r²SCAN is typically 25 to 35% too narrow, by our tests."], "caution": "Some of these results are doubtful; see the notes after them.", "values": {"highest_mode_slope_cm-1_per_GPa": 11.5, "highest_mode_gruneisen_parameter": 2.35, "least_gruneisen_parameter_of_modes_from_50_cm-1": -0.1, "modes": [{"frequency_cm-1": 229, "symmetry": "T2u", "allowed_in": "neither Raman nor infrared", "gruneisen_parameter": -0.1, "slope_cm-1_per_GPa": -0.2, "kinetic_energy_and_motion": "F 100%"}, {"frequency_cm-1": 334, "symmetry": "T1u", "allowed_in": "infrared", "gruneisen_parameter": 0.31, "slope_cm-1_per_GPa": 0.8, "kinetic_energy_and_motion": "F 55%, Al 45%"}, {"frequency_cm-1": 666, "symmetry": "T1u", "allowed_in": "infrared", "gruneisen_parameter": 2.35, "slope_cm-1_per_GPa": 11.5, "kinetic_energy_and_motion": "F 77%, Al 23%; stretches Al–F"}], "bulk_modulus_GPa": 136}, "measured": ["Measured on AlF3 (R-3c): bulk modulus 53.06 GPa (powder, 295 K, diamond-anvil X-ray diffraction)."], "structure": {"cell": {"a": 3.596}, "sites": [["Al", "1a", 0, 0, 0], ["F", "3d", 0.5, 0, 0]], "relaxed_in": "r²SCAN", "starting_structure": "a calculated one from the Materials Project"}, "ground_state": {"method": "r²SCAN", "program": "dft", "energy_above_hull_meV_per_atom": 10, "magnetic_order": "none"}, "notes_on_the_results": {"notes": ["Its harmonic spectrum, by frozen waves, has a mode of 63i cm⁻¹ at R, so the crystal may distort at 0 K, and all of this is for the undistorted structure.", "The remaining notes are on the crystal's structure and ground state.", "The crystal lies 10 meV per atom above another structure of this formula, a measured one (COD 1000467) in space group R-3c."]}, "run_times": {"this_property": ["r²SCAN relaxation in a fixed cell, 3 runs (4 atoms, 864 k-points, 1 step): 4 to 5 s each on 4 vCPUs, summing to 13 s.", "r²SCAN DFPT Γ-point phonons with their ground state, 3 runs (4 atoms, 256 k-points): 9 to 10 s each on 4 vCPUs (AMD EPYC), summing to 29 s.", "Together these used 2.8 vCPU-minutes."]}}